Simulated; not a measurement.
{"formula": "CsGaAsH", "space_group": "P3m1", "property": "orbital make-up of the electronic states", "method": {"name": "r²SCAN+rVV10, with Löwdin's projections of the states", "program": "our DFT code", "known_error": "In our tests on 61 crystals, our DFT code and VASP agreed within 0.05 eV on a centre and 1 point on a share nine times in ten, but another choice of orbitals often changes a share by 10 to 60% of itself, and typically moves a centre by 0.1 eV, or by 0.3 for an early metal's d and 0.7 for a metal's p."}, "notes": ["Our DFT code projects the states on free atoms' orbitals, made orthogonal by Löwdin's method, and our own script averages over energy, so counts and shares are approximate.", "A shell's centre is the mean energy of the middle 80% of its filled states, over all its element's atoms, and its marks are the means around their 10% and 90% points. Its count includes its share of the bonds, so a formally empty shell has one too.", "Energies are from the valence-band top, and states are counted down to −12 eV, or −17 for Cs 5p, Ga 4s, Ga 4p, As 4s and As 4p. A shell may have gaps between its marks, so its centre is a mean and needn't be a level. Weight in a distant band can pull a mark far out, and the centre too.", "The shares of the highest filled and the lowest empty state are means over any states that are degenerate with them. Those within 0.3 eV can differ, since a flatter band nearby can outweigh that state.", "The rest of the states lies in shells that aren't named, such as most elements' outer s, or in no orbital, as between the atoms. Most metals' empty p shells aren't projected on, so their neighbours' counts and shares take in part of that weight.", "The empty d shell of Cs isn't projected on, so the other atoms' shares take in part of that weight.", "These states are calculated without spin–orbit coupling, which would split Cs 5p.", "The remaining notes are on the crystal's structure and ground state.", "The gap in r²SCAN+rVV10 is typically 20 to 30% too narrow, by our tests."], "values": {"filled_shells": {"Cs 5p": {"electrons_per_atom": 5.9, "centre_eV": -8.87, "lower_mark_eV": -9.6, "upper_mark_eV": -8.1}, "Ga 4s": {"electrons_per_atom": 1.0, "centre_eV": -6.62, "lower_mark_eV": -10.7, "upper_mark_eV": -3.5}, "Ga 4p": {"electrons_per_atom": 2.0, "centre_eV": null, "lower_mark_eV": null, "upper_mark_eV": -0.8}, "As 4s": {"electrons_per_atom": 1.5, "centre_eV": -9.79, "lower_mark_eV": -11.1, "upper_mark_eV": -5.5}, "As 4p": {"electrons_per_atom": 3.9, "centre_eV": -1.56, "lower_mark_eV": -5.1, "upper_mark_eV": -0.4}, "H 1s": {"electrons_per_atom": 1.3, "centre_eV": -3.89, "lower_mark_eV": -8.2, "upper_mark_eV": -0.5}}, "shares_within_0.3_eV_of_the_valence_band_top_percent": {"As 4p": 70, "Ga 4p": 14, "H 1s": 11, "Ga 4s": 1, "the rest": 5}, "shares_within_0.3_eV_of_the_conduction_band_bottom_percent": {"Ga 4s": 38, "As 4s": 23, "Ga 4p": 11, "As 4p": 9, "H 1s": 1, "the rest": 18}, "shares_of_the_highest_filled_state_percent": {"As 4p": 78, "Ga 4p": 20, "the rest": 2}, "shares_of_the_lowest_empty_state_percent": {"Ga 4s": 41, "As 4s": 26, "Ga 4p": 10, "As 4p": 3, "the rest": 20}}, "structure": {"cell": {"a": 4.12, "c": 6.543}, "sites": [["Cs", "1a", 0, 0, 0], ["Ga", "1b", "1/3", "2/3", 0.4609], ["As", "1c", "2/3", "1/3", 0.5793], ["H", "1b", "1/3", "2/3", 0.2141]], "relaxed_in": "r²SCAN+rVV10", "starting_structure": "a calculated one from the Alexandria database"}, "ground_state": {"method": "r²SCAN+rVV10", "program": "our DFT code", "energy_above_hull_meV_per_atom": 0, "magnetic_order": "none"}, "notes_on_the_results": {"notes": ["Part of Ga 4p lies far down, among the s bands, which pull its lower mark down to −10.1 eV, and can pull its centre too, which comes out at −3.58 eV, so neither is given as a value.", "The highest energy at which Cs 5p holds most of the states is −8.35 eV, and the next band begins 1.80 eV above that."]}, "run_times": {"this_property": ["Our DFT code, r²SCAN+rVV10 single point with density of states (4 atoms, 196 k-points, 2,304-point k-mesh for the density of states): 34 s on 4 vCPUs (Intel Xeon)."]}}